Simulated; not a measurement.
{"formula": "C13H8AgF3N2O3S2", "space_group": "P-1", "property": "point defect", "of": {"defect": "F vacancy", "site": ["F", "2i", 0.3308, 0.9179, 0.9122]}, "method": {"name": "r²SCAN+rVV10 supercell at one k-point, searched from several starting structures in PBEsol, corrected for its size, and set against HSE06's band edges", "program": "VASP 6.6.1, with our DFT code for the band edges and the permittivity, and pydefect 0.10.1 for the correction", "known_error": "Seven anion vacancies' levels were 0.6 eV from measured ones on average; formation energies were 0.5 eV off for Schottky and Frenkel pairs, nearly all in halides, and a like calculation of neutral oxygen vacancies was 0.8 eV off."}, "notes": ["Charges from +3 to −1 were calculated, in a supercell of 128 atoms whose images lie 11.4 Å apart. There, at one mean-value k-point, away from Γ, VASP relaxed ten defect structures with PBEsol, and then, with r²SCAN+rVV10, the best at each charge that the defect held. A relaxation stops, often at its first step in the second functional, once it is predicted to gain under 4 meV more in the first or 8 meV in the second, and that gain is counted. One that runs out of steps may have up to 50 meV left. The size correction (after Kumagai and Oba) uses a static permittivity of 3.4 to 4.6 by axis.", "The remaining notes are on the crystal's structure and ground state.", "r²SCAN+rVV10 puts Cu's and Ag's filled d levels too high, so such a compound's gap is typically 0.6 to 1.1 eV too narrow, and can close."], "caution": "Some of these results are doubtful; see the notes after them.", "structure": {"cell": {"a": 7.96, "b": 9.724, "c": 10.218, "alpha": 110.65, "beta": 100.42, "gamma": 97.08}, "sites": [["Ag", "2i", 0.2142, 0.3489, 0.3733], ["C", "2i", 0.0125, 0.9818, 0.1951], ["C", "2i", 0.0036, 0.7646, 0.3216], ["C", "2i", 0.1, 0.1565, 0.8742], ["C", "2i", 0.1054, 0.2633, 0.811], ["C", "2i", 0.1227, 0.0123, 0.3291], ["C", "2i", 0.1188, 0.9028, 0.3901], ["C", "2i", 0.2488, 0.5283, 0.1767], ["C", "2i", 0.3257, 0.6336, 0.1313], ["C", "2i", 0.3305, 0.1374, 0.5305], ["C", "2i", 0.3881, 0.7998, 0.833], ["C", "2i", 0.4377, 0.6383, 0.4013], ["C", "2i", 0.4667, 0.7437, 0.2255], ["C", "2i", 0.474, 0.2534, 0.6361], ["O", "2i", 0.1065, 0.6209, 0.8111], ["O", "2i", 0.113, 0.7081, 0.6149], ["O", "2i", 0.2898, 0.5266, 0.6436], ["N", "2i", 0.2407, 0.1446, 0.4125], ["N", "2i", 0.3042, 0.5306, 0.3096], ["H", "2i", 0.0147, 0.0667, 0.149], ["H", "2i", -0.0004, 0.682, 0.37], ["H", "2i", 0.1371, 0.4414, 0.1077], ["H", "2i", 0.187, 0.1818, 0.9781], ["H", "2i", 0.1964, 0.3701, 0.8654], ["H", "2i", 0.2735, 0.6295, 0.0243], ["H", "2i", 0.4743, 0.639, 0.5091], ["H", "2i", 0.4694, 0.1739, 0.8081], ["S", "2i", 0.2033, 0.6463, 0.7115], ["S", "2i", 0.2726, 0.9706, 0.5525], ["F", "2i", 0.3308, 0.9179, 0.9122], ["F", "2i", 0.4863, 0.7522, 0.9232], ["F", "2i", 0.4915, 0.8459, 0.7605]], "relaxed_in": "r²SCAN+rVV10", "starting_structure": "a measured one from the Crystallography Open Database"}, "values": {"host_band_gap_eV": 3.41, "stable_charges": [0, -1], "transition_levels": [{"charges": "0/-1", "above_valence_band_eV": 2.93, "below_conduction_band_eV": 0.48}], "formation_energy_with_fermi_level_at_valence_band_top_eV": {"+1": 1.53, "0": 1.4, "-1": 4.33}, "formation_energy_with_fermi_level_in_mid_gap_eV": 1.4, "growth_for_these_energies": {"chemical_potentials_from_elements_at_0_K_eV": {"F": -3.02}, "in_equilibrium_with": ["the phases into which the crystal would decompose, in its place", "elemental C", "solid CO₂ from the Materials Project", "solid NH₄HF₂ from the Materials Project", "solid C₃H₃O₃N₃ from the Materials Project", "solid NH₄HCO₃ from the Materials Project"]}, "opposite_growth": {"chemical_potentials_from_elements_at_0_K_eV": {"F": -2.93}, "in_equilibrium_with": ["the phases into which the crystal would decompose, in its place", "elemental C", "H₂ gas at 1000 K and 1 bar", "solid CO₂ from the Materials Project", "solid NH₄HF₂ from the Materials Project", "solid C₃H₃O₃N₃ from the Materials Project"], "adds_to_formation_energy_eV": 0.09}, "unpaired_electrons": {"0": 1, "-1": 0}, "capture_of_a_carrier": {"charge_before": -1, "captures": "hole", "zero_phonon_line_eV": 2.93, "relaxation_energy_eV": 1.3, "mean_phonon_energy_meV": 81, "huang_rhys_factor": null, "classical_barrier_to_nonradiative_capture_eV": 0.51, "emission_peak_if_radiative_eV": 1.63, "emission_width_at_300_K_eV": 0.8}}, "ground_state": {"method": "r²SCAN+rVV10", "program": "our DFT code", "energy_above_hull_meV_per_atom": 294, "magnetic_order": "none"}, "notes_on_the_results": {"notes": ["Aligned by the mean electrostatic potential, HSE06's valence-band top lies 0.54 eV below r²SCAN+rVV10's, and its conduction-band bottom 0.39 eV above r²SCAN+rVV10's, whose gap is 2.48 eV with the supercell's settings. Unless it is said below, a deep level stays put while those edges move, so its depth changes by that edge's shift.", "No positive state was found to be stable in the gap (though the crossing (+1/0) lies only 0.13 eV inside the valence band).", "At a charge of 0, with one unpaired electron and 63% of the atoms' spin on one C, one F atom nearby moves 1.0 Å, to lie between two empty sites, and then has 1 C at 1.34 Å. At a charge of −1, its nearest C (at first 1.34 Å away) moves about 0.3 Å inwards.", "At a charge of +1 it or the atoms near it can rearrange, but the best such structure that was found misses being stable by 0.13 eV where it comes nearest: its nearest C (at first 1.34 Å away) moves about 0.35 Å outwards.", "By these energies the crystal can't form from F₂, H₂, N₂ and O₂ at 1000 K and 1 bar (−1.09 eV for F, −0.71 eV for H, −1.03 eV for N and −1.10 eV for O), so, of the growths that its competing phases allow, the one that needs the least of those gases is taken, whether or not it is the best. These energies put the crystal 294 meV per atom above its competing phases of other formulas, so it is taken as level with them, which narrows the chemical potentials' range or fixes them.", "At a charge of −1 the defect can capture a hole from the valence-band top, which frees 2.93 eV. The atoms then move, by 8.0 amu^½ Å in mass-weighted distance, and give 1.30 eV to phonons, so the emission peaks at 1.63 eV. Of that relaxation, 0.14 eV is the correction for the cell's size, mostly for the ions' polarisation beyond it. The motion and its forces are only those within the cell. By the forces that set off that motion, the phonons' mean energy is 81 meV, and so the Huang–Rhys factor is 16. That makes the band 0.76 eV wide at half its height in the cold, and 0.80 eV at 300 K. The two states' parabolas cross 0.51 eV up, which is the classical barrier to capture without light. Any error in HSE06's gap passes into these energies. Stiff modes rule the phonons' mean energy, and far softer ones the atoms' motion, so that Huang–Rhys factor can't be trusted. The hole is taken from its band's edge, though by this method it first traps itself in this crystal, by 0.36 eV, which would lower the zero-phonon line by as much. In our tests in GaN, this method's emission peaks were 0.15 to 0.9 eV too low.", "It didn't settle on every site, so a lower one may have been missed.", "No growth is in equilibrium with so unstable a crystal. Its own atoms' chemical potentials are on average 0.29 eV higher than those that are used, and one element's may be many times that, which would shift the formation energies, but not the levels.", "Only the nearest neighbours are listed, so longer bonds may be left out. HSE06 often makes so wide a gap too narrow, by a few tenths of an eV or, in the widest, by over 2 eV, so levels may lie further from one edge or both than is given, and one just inside the true gap may be missed. The edges' error also passes into the formation energies of charged states, and of those with a shallow or localised carrier.", "The remaining notes are on the crystal's structure and ground state.", "Its volume ends 6% smaller than in the measured structure from which it began. The calculation leaves out thermal and zero-point expansion."]}, "run_times": {"this_property": ["Our DFT code, r²SCAN single point, 2 runs (64 atoms): 12 s (18 k-points) and 35 s (80 k-points) on 16 vCPUs (AMD EPYC).", "Our DFT code, r²SCAN single point with band energies, 3 runs (64 atoms): from 25 s (36 k-points, bands at 4 k-points) to 35 s (18 k-points, bands at 65 k-points) on 16 vCPUs, summing to 86 s.", "Our DFT code, HSE06 single point with band energies (64 atoms, 12 k-points, bands at 2 k-points): 6.7 min on 32 vCPUs (Intel Xeon).", "Our DFT code, r²SCAN DFPT Γ-point phonons, permittivity and Born charges with their ground state (64 atoms, 36 k-points, further k-points of its own for the field's response): 3.7 min on 16 vCPUs (AMD EPYC).", "pydefect, finite-size charge corrections, 8 runs: 2 to 3 s each on 4 vCPUs, summing to 21 s.", "Its runs, timed or not, include those on the perfect crystal, and any on an element, but not those behind its hull of competing phases."]}}